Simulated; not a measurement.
{"formula": "Sr2CuO2Br", "space_group": "R-3m", "property": "point defect", "of": {"defect": "O vacancy"}, "method": {"name": "r²SCAN supercell at one k-point, searched from several starting structures in PBEsol, corrected for its size, and set against HSE06's band edges", "program": "VASP 6.6.1, with our DFT code for the band edges and the permittivity, and pydefect 0.10.1 for the correction", "known_error": "Seven anion vacancies' levels were 0.6 eV from measured ones on average; formation energies were 0.5 eV off for Schottky and Frenkel pairs, nearly all in halides, and a like calculation of neutral oxygen vacancies was 0.8 eV off."}, "notes": ["Charges from +2 to −2 were calculated, in a supercell of 48 atoms whose images lie 10.7 Å apart. There, at one mean-value k-point, away from Γ, VASP relaxed ten defect structures with PBEsol, and then, with r²SCAN, the best at each charge that the defect held. A relaxation stops, often at its first step in the second functional, once it is predicted to gain under 4 meV more in the first or 8 meV in the second, and that gain is counted. One that runs out of steps may have up to 50 meV left. The size correction (after Kumagai and Oba) uses a static permittivity of 7.4.", "The remaining notes are on the crystal's structure and ground state.", "r²SCAN puts Cu's and Ag's filled d levels too high, so such a compound's gap is typically 0.8 to 1.5 eV too narrow, and can close."], "caution": "Some of these results are doubtful; see the notes after them.", "structure": {"cell": {"a": 4.043, "c": 28.322}, "sites": [["Sr", "6c", 0, 0, 0.2475], ["Cu", "3a", 0, 0, 0], ["O", "6c", 0, 0, 0.0633], ["Br", "3b", 0, 0, 0.5]], "relaxed_in": "r²SCAN", "starting_structure": "a measured one from the Crystallography Open Database"}, "values": {"stable_charges": null, "transition_levels": null, "formation_energy_with_fermi_level_at_valence_band_top_eV": null, "formation_energy_with_fermi_level_in_mid_gap_eV": null}, "ground_state": {"method": "r²SCAN", "program": "our DFT code", "energy_above_hull_meV_per_atom": 0, "magnetic_order": "none"}, "notes_on_the_results": {"notes": ["The band edges are HSE06's, by our DFT code, 4.2 eV apart. Aligned by the mean electrostatic potential, HSE06's valence-band top lies 1.10 eV below r²SCAN's, and its conduction-band bottom 0.23 eV above r²SCAN's, whose gap is 2.85 eV with the supercell's settings. Unless it is said below, a deep level stays put while those edges move, so its depth changes by that edge's shift.", "The defect's levels aren't settled, since at a charge of +2 a run didn't finish or didn't settle.", "The study goes on without counting those runs of the defect, so none of the numbers below is settled. That leaves no calculated state at a charge of +2, though one there may be stable. It may lie far lower, so any formation energy below may be far too high, and any charge beyond those that were calculated is a guess. As the Fermi level rises through the gap, the defect's charge goes from +1 to 0, then −1. (+1/0) lies 1.77 eV above the valence-band top and 2.42 eV below the conduction-band bottom. (0/−1) lies 3.99 eV above the valence-band top and 0.20 eV below the conduction-band bottom.", "At a charge of +1, with one unpaired electron and 74% of the atoms' spin on one Cu and one O, its nearest Cu (at first 1.79 Å away) moves about 0.15 Å inwards. At a charge of 0, its nearest Cu (at first 1.79 Å away) moves about 0.2 Å inwards. At a charge of −1, with one unpaired electron, its nearest Cu (at first 1.79 Å away) moves about 0.2 Å inwards.", "Formation energy, not settled: 3.19 eV with the Fermi level in mid-gap (1.42 eV at the valence-band top and 2.99 eV at the conduction-band bottom), under the conditions of growth that favour the defect most, with a chemical potential, counted from the element at 0 K, of −2.06 eV for O, in equilibrium with elemental Cu, solid SrO from the Materials Project and solid Sr₄OBr₆ from the Materials Project. Under the conditions that favour it least, it costs 0.20 eV more.", "At a charge of +1 the defect can capture an electron from the conduction-band bottom, which frees 2.42 eV. Its luminescence isn't settled, since its levels aren't, so these numbers are only for information. The atoms then move, by 2.4 amu^½ Å in mass-weighted distance, and give 0.50 eV to phonons, so the emission peaks at 1.91 eV. Of that relaxation, 0.27 eV is the correction for the cell's size, mostly for the ions' polarisation beyond it. The motion and its forces are only those within the cell. By the forces that set off that motion, the phonons' mean energy is 45 meV, and so the Huang–Rhys factor is 11. That makes the band 0.35 eV wide at half its height in the cold, and 0.42 eV at 300 K. The two states' parabolas cross 1.8 eV up, which is the classical barrier to capture without light. Any error in HSE06's gap passes into these energies."]}, "run_times": {"this_property": ["Our DFT code, r²SCAN single point (6 atoms, 100 k-points): 4 s on 4 vCPUs (AMD EPYC).", "Our DFT code, HSE06 single point with band energies (6 atoms, 100 k-points, bands at 1 k-point): 21 s on 16 vCPUs (AMD EPYC).", "Our DFT code, r²SCAN single point with band energies (6 atoms, 144 k-points, bands at 4 k-points): 4 s on 4 vCPUs (AMD EPYC).", "Our DFT code, r²SCAN DFPT Γ-point phonons, permittivity and Born charges with their ground state (6 atoms, 121 k-points, further k-points of its own for the field's response): 15 s on 16 vCPUs (AMD EPYC).", "pydefect, finite-size charge corrections, 13 runs: 2 to 3 s each on 4 vCPUs, summing to 30 s.", "Its runs, timed or not, include those on the perfect crystal, and any on an element, but not those behind its hull of competing phases."]}}